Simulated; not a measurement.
{"reaction": "V(OEt)4 → VH(OEt)3 + MeCHO", "what": "β-Hydride elimination from OEt in tetraethoxovanadium, in the gas", "ligands": {"OEt": "ethoxo"}, "about": "Each species is calculated as one uncharged molecule in vacuum, in its lowest form found, whatever its form in a real solid, liquid or vapour. Molecules are chosen to fill series, and some have never been made.", "series": ["β-Hydride elimination from OEt in M(OEt)4, in the gas", "β-Hydride elimination from X in VX4, in the gas"], "method": {"program": "The DFT code, in Gaussian basis sets, with all electrons and scalar relativity (X2C).", "structures": "Shapes, conformers and spins were searched with the learned potential OrbMol-v2. The lowest few of each spin were then relaxed in PBE0-D3(BJ), which also gave the harmonic vibrations. That used x2c-TZVPPall on C and H, and the energies' basis on other atoms.", "energies": "Single points on those structures, each with a search for lower electronic states, in x2c-TZVPPall (quadruple zeta from K on) with added diffuse functions, and with no counterpoise correction. Open shells are unrestricted, and so is a singlet where that lowers it. Each species has the spin that is lowest in ωB97M-V, which is the main method. ωB97M(2) is a double hybrid. Its second-order term can fail badly for a partly filled d shell, above all in the first row.", "thermal_terms": "An ideal gas at 1 bar, of rigid rotors with PBE0-D3(BJ)'s unscaled harmonic vibrations. The entropy of modes under about 100 cm⁻¹ is damped by Grimme's formula. Only one conformer counts, so entropies and free energies of floppy molecules are rough. All the methods share these terms, and the spin–orbit shift.", "charges_and_bond_orders": "Intrinsic charges and spin populations come from the DFT code's own form of intrinsic atomic orbitals, and bond orders are Wiberg–Mayer indices in similar orbitals.", "spin_orbit_coupling": "Only degenerate radicals' first-order lowering is counted, from their PBE0 orbitals, or for a free atom from the DFT code's built-in PBE atom."}, "check_against_measurements": "This kind of step is unchecked, as the check had no such case. On 16 measured enthalpies of reductive elimination (of H2, CH4, SiH4 or a halogen, mostly from groups 13 and 14), ωB97M-V is off by a mean of 11 kJ/mol (3.7%), and passes the marks that were set beforehand.", "check_of_the_search": "Of 139 random reactions that were searched again, with 2.5 times the effort and other random starts, 0 of 263 species and 2 of 32 saddles came out over 4 kJ/mol lower. The largest fall in a barrier was 41 kJ/mol (13%). The reaction enthalpies moved by a mean of 0.1 kJ/mol (0.04%). That leaves out 1 whose repeat hadn't ended.", "products_less_reactants": {"enthalpy_at_298_K_kJ_per_mol": {"ωB97M-V": 189.0, "PBE0-D3(BJ)": 201.9, "r²SCAN-D4": 208.8, "ωB97M(2)": 199.1}, "agreement": "The 4 values agree on its sign. They span 20 kJ/mol, or 11% of ωB97M-V's.", "its_parts_kJ_per_mol": {"ωB97M-V electronic energy": 209.4, "spin–orbit shift": 0.0, "PBE0-D3(BJ) zero-point energy": -22.3, "heating to 298 K": 1.9}, "PBE0-D3(BJ)_entropy_at_298_K_J_per_mol_K": 185, "ωB97M-V_Gibbs_energy_at_1_bar_kJ_per_mol": {"298 K": 134, "500 K": 95, "700 K": 56}, "D3(BJ)_dispersion's_part_of_PBE0's_value_kJ_per_mol": 14.2}, "barrier": {"path": "One step, in the reactant's spin, in which a hydrogen moves from the ligand's β carbon to the centre, through a four-membered ring. No other mechanism was searched, and one may be faster.", "search": "It's the lowest found in 48 tries with the learned potential OrbMol-v2, refined in PBE0-D3(BJ). Only the potential's own saddle, which lies close by, was followed downhill to both sides.", "check_against_measurements": "This reaction counts as unchecked, as the check had too few cases like it. A check on 9 measured activation energies (of β-hydride elimination from alkyls of B, Al and Ga, and of the decay of SiH4, Si2H6 and GeH4) missed its marks, as only 5 gave a saddle in PBE0. With ωB97M-V added for such saddles, 9 of the same cases give one, and ωB97M-V is off by a mean of 10 kJ/mol (6.3%), and most on Si2H6, whose saddle lies under its products. Its changes between like molecules are 83% off, and too few are clear for a verdict.", "from_the_separate_reactants_to_the_saddle_without_tunnelling": {"enthalpy_at_298_K_kJ_per_mol": {"ωB97M-V": 193.4, "PBE0-D3(BJ)": 202.2, "r²SCAN-D4": 193.5, "ωB97M(2)": 197.1}, "agreement": "The 4 values agree on its sign. They span 9 kJ/mol, or 5% of ωB97M-V's.", "its_parts_kJ_per_mol": {"ωB97M-V electronic energy": 210.6, "spin–orbit shift": 0.0, "PBE0-D3(BJ) zero-point energy": -16.3, "heating to 298 K": -0.9}, "PBE0-D3(BJ)_entropy_at_298_K_J_per_mol_K": -8, "ωB97M-V_Gibbs_energy_at_1_bar_kJ_per_mol": {"298 K": 196, "500 K": 196, "700 K": 196}, "D3(BJ)_dispersion's_part_of_PBE0's_value_kJ_per_mol": 0.0}, "saddle_in_PBE0-D3(BJ)": {"imaginary_wavenumber_cm⁻¹": 158, "breaking": [{"bond": "C–H", "length_Å": 1.977, "order": 0.16}, {"bond": "V–O", "length_Å": 2.288, "order": 0.2}], "forming": [{"bond": "V–H", "length_Å": 1.678, "order": 0.64}], "moving_hydrogen's_intrinsic_charge_e": -0.26, "centre's_intrinsic_charge_e": 1.38, "atoms_Å": "V 0.000 0.000 0.000; C 3.325 1.440 -0.428; C 2.112 0.998 -1.177; O 1.830 -0.186 -1.361; H 4.137 1.532 -1.158; H 3.171 2.417 0.029; H 3.610 0.705 0.322; H 0.819 1.443 0.251; H 1.598 1.779 -1.761; C -1.969 2.183 -1.986; C -2.144 0.691 -1.810; O -0.927 0.059 -1.497; H -1.631 2.637 -1.053; H -2.916 2.647 -2.272; H -1.234 2.394 -2.765; H -2.874 0.492 -1.019; H -2.518 0.238 -2.734; C 2.725 -2.675 1.033; C 1.360 -2.565 0.395; O 0.719 -1.389 0.817; H 3.202 -3.616 0.747; H 2.646 -2.643 2.120; H 3.362 -1.853 0.704; H 1.451 -2.574 -0.696; H 0.734 -3.417 0.687; C -2.022 -1.065 2.897; C -2.317 -0.490 1.529; O -1.312 0.415 1.142; H -1.954 -0.264 3.636; H -1.073 -1.602 2.884; H -2.812 -1.754 3.203; H -2.419 -1.305 0.797; H -3.273 0.046 1.543"}}, "rates": {"method": "Transition-state theory for this one path, with no tunnelling or recrossing. It's capped where the step or its reverse would outrun the collisions of hard spheres 5 Å across. It's the forward rate alone, in the high-pressure limit, so a small molecule at a reactor's pressure can be far slower, and a surface far faster. The rates aren't checked against measurements, and an error of 10 kJ/mol changes one 8-fold at 300 °C. The methods share their entropies, whose error can be tenfold too, and isn't in the spread.", "200 °C": {"log10_of_the_rate_per_s": {"ωB97M-V": -8.6, "PBE0-D3(BJ)": -9.6, "r²SCAN-D4": -8.6, "ωB97M(2)": -9.0}, "spread_across_methods_in_powers_of_ten": 1.0, "in_ωB97M-V": {"set_by": "the saddle", "ΔH_kJ_per_mol": 193, "log10_of_the_prefactor_of_exp(−ΔH/RT)_per_s": 12.7}}, "300 °C": {"log10_of_the_rate_per_s": {"ωB97M-V": -4.8, "PBE0-D3(BJ)": -5.6, "r²SCAN-D4": -4.8, "ωB97M(2)": -5.1}, "spread_across_methods_in_powers_of_ten": 0.8, "in_ωB97M-V": {"set_by": "the saddle", "ΔH_kJ_per_mol": 193, "log10_of_the_prefactor_of_exp(−ΔH/RT)_per_s": 12.9}}, "400 °C": {"log10_of_the_rate_per_s": {"ωB97M-V": -2.0, "PBE0-D3(BJ)": -2.7, "r²SCAN-D4": -2.0, "ωB97M(2)": -2.3}, "spread_across_methods_in_powers_of_ten": 0.7, "in_ωB97M-V": {"set_by": "the saddle", "ΔH_kJ_per_mol": 193, "log10_of_the_prefactor_of_exp(−ΔH/RT)_per_s": 13.0}}}, "species": [{"species": "V(OEt)4", "name": "tetraethoxovanadium", "formula": "C8H20O4V", "spin": "doublet", "⟨S²⟩_in_ωB97M-V": 0.756, "starts_relaxed": {"by the learned potential": 56, "by DFT, until clearly higher": 2}, "in_PBE0-D3(BJ)": {"bonds_to_the_centre": [{"ligand": "OEt", "count": 2, "distances_Å": {"V–O": 1.778}, "bond_order": 0.93, "relaxed_force_constant_N_per_m": 381, "ligand's_intrinsic_charge_e": -0.38}, {"ligand": "OEt", "count": 2, "distances_Å": {"V–O": 1.763}, "bond_order": 0.95, "relaxed_force_constant_N_per_m": 390, "ligand's_intrinsic_charge_e": -0.36}], "angles_degrees": {"O–V–O": [102, 108, 110, 112, 114]}, "centre's_charge_e": {"intrinsic": 1.5, "Bader": 2.16}, "centre's_intrinsic_spin_population": 1.02, "dipole_moment_D": 1.73, "highest_filled_level_eV": -6.09, "orbital_gap_eV": 4.52, "zero_point_energy_kJ_per_mol": 739.6, "entropy_at_298_K_J_per_mol_K": 600, "strongest_harmonic_infrared_bands_[cm⁻¹,km/mol]": [[662, 179], [689, 303], [1096, 333], [1125, 219], [1132, 316]], "atoms_Å": "V 0.000 0.000 0.000; C 1.319 3.308 0.447; C 2.031 1.973 0.438; O 1.379 1.048 -0.402; H 0.316 3.199 0.865; H 1.865 4.029 1.059; H 1.235 3.707 -0.565; H 3.054 2.091 0.064; H 2.092 1.579 1.459; C -2.814 2.180 0.004; C -2.004 1.711 -1.184; O -1.407 0.455 -0.960; H -3.597 1.458 0.243; H -3.286 3.139 -0.217; H -2.179 2.304 0.883; H -2.646 1.609 -2.065; H -1.227 2.445 -1.431; C 2.755 -2.337 -0.206; C 1.459 -2.389 0.571; O 0.427 -1.709 -0.107; H 3.537 -2.884 0.324; H 3.082 -1.304 -0.339; H 2.626 -2.785 -1.192; H 1.133 -3.426 0.704; H 1.597 -1.962 1.573; C -1.474 0.632 3.778; C -1.286 -0.196 2.528; O -0.285 0.381 1.722; H -1.786 1.646 3.523; H -0.540 0.693 4.338; H -2.237 0.188 4.422; H -0.996 -1.221 2.791; H -2.232 -0.262 1.974"}}, {"species": "VH(OEt)3", "name": "triethoxohydridovanadium", "formula": "C6H16O3V", "spin": "doublet", "⟨S²⟩_in_ωB97M-V": 0.757, "starts_relaxed": {"by the learned potential": 52, "by DFT, until clearly higher": 3}, "in_PBE0-D3(BJ)": {"bonds_to_the_centre": [{"ligand": "H", "count": 1, "distances_Å": {"V–H": 1.629}, "bond_order": 0.81, "relaxed_force_constant_N_per_m": 187, "ligand's_intrinsic_charge_e": -0.29}, {"ligand": "OEt", "count": 2, "distances_Å": {"V–O": 1.748}, "bond_order": 0.99, "relaxed_force_constant_N_per_m": 384, "ligand's_intrinsic_charge_e": -0.33}, {"ligand": "OEt", "count": 1, "distances_Å": {"V–O": 1.774}, "bond_order": 0.93, "relaxed_force_constant_N_per_m": 384, "ligand's_intrinsic_charge_e": -0.39}], "angles_degrees": {"H–V–O": [99, 104, 105], "O–V–O": [110, 114, 121]}, "centre's_charge_e": {"intrinsic": 1.34, "Bader": 2.01}, "centre's_intrinsic_spin_population": 1.06, "dipole_moment_D": 1.14, "highest_filled_level_eV": -6.24, "orbital_gap_eV": 4.53, "zero_point_energy_kJ_per_mol": 571.5, "entropy_at_298_K_J_per_mol_K": 522, "strongest_harmonic_infrared_bands_[cm⁻¹,km/mol]": [[666, 170], [1131, 190], [1140, 549], [1171, 215], [1823, 160]], "atoms_Å": "V 0.000 0.000 0.000; H -1.142 -1.012 -0.573; C -1.219 1.640 -3.094; C -0.337 2.144 -1.975; O 0.329 1.086 -1.330; H -0.631 1.080 -3.822; H -1.996 0.980 -2.703; H -1.698 2.478 -3.605; H -0.929 2.702 -1.241; H 0.427 2.822 -2.368; C -3.265 1.330 0.692; C -2.300 0.667 1.649; O -0.964 0.830 1.237; H -3.033 2.392 0.589; H -4.291 1.236 1.053; H -3.204 0.863 -0.293; H -2.391 1.113 2.646; H -2.540 -0.398 1.745; C 0.388 -2.039 2.689; C 1.542 -1.884 1.724; O 1.238 -1.051 0.636; H 0.097 -1.072 3.103; H -0.478 -2.473 2.185; H 0.672 -2.697 3.513; H 1.837 -2.858 1.321; H 2.415 -1.465 2.236"}}, {"species": "MeCHO", "name": "acetaldehyde", "formula": "C2H4O", "smiles": "CC=O", "spin": "singlet"}], "run_times": ["search over shapes, conformers and spins, with the learned potential OrbMol-v2, 3 runs (7 to 33 atoms): 18 to 872 s each on 4 vCPUs (AMD EPYC).", "PBE0-D3(BJ) relaxations and vibrations, in the DFT code, 2 runs (26 to 33 atoms): 750 to 1,192 s each on 16 vCPUs (AMD EPYC).", "single points in four functionals, with PBE0's charges and bond orders, in the DFT code, 3 runs (26 to 33 atoms): 351 to 405 s each on 16 vCPUs (AMD EPYC).", "PBE0-D3(BJ) relaxations and vibrations, in the DFT code (7 atoms): 23 s on 4 vCPUs (AMD EPYC).", "single points in four functionals, with PBE0's charges and bond orders, in the DFT code (7 atoms): 18 s on 4 vCPUs (AMD EPYC).", "search for the saddle point, with the learned potential OrbMol-v2 (33 atoms): 2,051 s on 4 vCPUs (AMD EPYC).", "PBE0-D3(BJ) saddle search and vibrations, in the DFT code (33 atoms): 729 s on 16 vCPUs (AMD EPYC)."]}